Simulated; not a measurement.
{"material": "amorphous Si₀.₈Mg₀.₂O₁.₈ on InGaP₂", "family": "amorphous insulators on silicon, germanium and other cubic channels", "design": {"channel": "InGaP2", "host": "Si", "guest": "Mg", "share": 0.2, "nitrogen": 0}, "what": "one periodic stack of amorphous Si₀.₈Mg₀.₂O₁.₈ and InGaP₂(001), with two interfaces", "formula": "Ga24In24Mg11O111P40Si44", "method": "A stack is periodic, with two abrupt interfaces on InGaP₂(001), and has no native oxide, interlayer, hydrogen or fixed charge. Both of the channel's faces end in Ga and In. The insulator has just enough extra anions to take the electrons of the faces' cut bonds. The channel is an unstrained, ordered cell of eight atoms, and not a random alloy. The insulator was melted and quenched between the faces by the learned potential PET-MAD, with every mass set to 25 u, under restraints that keep the channel whole, its back bonds free of anions, the anions apart and the film unpolarised. Then r²SCAN relaxed it for up to about eight steps at one k-point, with the channel's inner planes held, and lined up the two sides by the potentials at their atoms. The insulator's edges are medians over 6 cells of the glass alone, which PET-MAD quenched and r²SCAN relaxed. They are from PBE0 with 1/ε∞ of exact exchange, in one snapshot of PET-MAD's zero-point and 300 K vibrations. The channel's edges are HSE06's at r²SCAN's lattice, with the valence edge raised as spin–orbit coupling raises r²SCAN's. The code is our DFT code, but for the channel's lattice and spin–orbit shift and the glass's ε∞, which are VASP's.", "check_against_measurements": {"summary": "This method failed its check, against internal photoemission from one group on 12 channels and photoemission from seven groups on silicon. Between channels, a change in the insulator's conduction edge over the channel's valence edge was 0.68 eV off (root mean square), where 0.5 was allowed and predicting no change gives 0.70. A change of insulator was 0.69 eV off for electrons, against 0.64, and 0.87 for holes, against 0.92. Without silica, both were about twice as far off as predicting no change. Against internal photoemission, the conduction edges of insulators other than silica lay 0.5 eV too low on silicon, on average, and 0.5 eV too high on germanium. Barriers for holes were 0.7 eV too high on average, and Al₂O₃'s and HfO₂'s on silicon 0.9 to 2.3 eV too high. Nine of the alloy channels weren't compared, SiGe among them. The channel's gap, which the barrier for electrons subtracts, is unchecked, as are the density, the permittivity and the bonds.", "properties": {}}, "caveats": ["The potential feels no long-range field, and it sets where the ions near the interface end up, and so the interface's dipole. Melting eight pairs again in r²SCAN moved their mean barriers by up to 0.7 eV, and the standard errors leave that out.", "A stack has a gap if r²SCAN gives it over 0.3 eV at its one k-point. The others are averaged in, and the mean is unsound if they are the majority.", "By our own rule, a cell is partly crystallised if its cations' strongest Bragg peak is over half a perfect crystal's. Glassy ones have 0.15 to 0.4 of it, and some lie between.", "The hybrid's gaps of these glasses can miss those of real films by about 2 eV either way. Silica's is 9.9 eV against a measured 8.9 (Afanas'ev and Stesmans, 2000)."], "this_stack": {"electron_barrier_ev": 3.065, "hole_barrier_ev": 3.901, "r2scan_gap_at_one_k_point_ev": 2.047}, "mean_of_all_stacks": {"electron_barrier_ev": 3.381, "hole_barrier_ev": 3.585, "percent_with_a_gap": 100.0}, "partly_crystallised": false, "strongest_bragg_peak_of_the_cations": 0.195, "mean_atom_of_the_channel_faces": {"bonds_to_insulator_anions": 2.188, "bonds_to_insulator_cations": 0.25, "bonds_along_the_face": 0.0, "share_with_under_four_bonds": 0.0}, "largest_force_left_ev_angstrom": 0.121, "quench_ps": 13.8, "structure_from_learned_potential": {"lattice_angstrom": [[11.355, 0.0, 0.0], [0.0, 11.355, 0.0], [0.0, 0.0, 32.847]], "sites_fractional": [["Ga", 0.9983, 0.0021, 0.4251], ["In", 0.2498, 0.2657, 0.4396], ["Ga", 0.0039, 0.4976, 0.4235], ["In", 0.2678, 0.7584, 0.4325], ["Ga", 0.4952, 0.0082, 0.4246], ["In", 0.7274, 0.2727, 0.4458], ["Ga", 0.4922, 0.5026, 0.4408], ["In", 0.747, 0.7367, 0.4354], ["P", 0.1184, 0.3625, 0.3862], ["P", 0.3769, 0.1394, 0.3903], ["P", 0.1193, 0.8706, 0.3894], ["P", 0.3932, 0.6289, 0.388], ["P", 0.609, 0.3807, 0.3929], ["P", 0.8732, 0.1394, 0.3929], ["P", 0.6185, 0.8714, 0.3905], ["P", 0.8834, 0.6273, 0.3867], ["Ga", 0.9949, 0.2446, 0.3461], ["In", 0.25, 0.002, 0.3461], ["Ga", 0.0007, 0.7501, 0.3451], ["In", 0.2531, 0.5018, 0.3471], ["Ga", 0.5014, 0.2548, 0.3465], ["In", 0.7535, 0.0043, 0.3476], ["Ga", 0.5018, 0.7509, 0.3453], ["In", 0.7468, 0.4971, 0.3463], ["P", 0.1144, 0.125, 0.3025], ["P", 0.3856, 0.375, 0.3025], ["P", 0.1144, 0.625, 0.3025], ["P", 0.3856, 0.875, 0.3025], ["P", 0.6144, 0.125, 0.3025], ["P", 0.8856, 0.375, 0.3025], ["P", 0.6144, 0.625, 0.3025], ["P", 0.8856, 0.875, 0.3025], ["Ga", 0.0, 0.0, 0.2593], ["In", 0.25, 0.25, 0.2593], ["Ga", 0.0, 0.5, 0.2593], ["In", 0.25, 0.75, 0.2593], ["Ga", 0.5, 0.0, 0.2593], ["In", 0.75, 0.25, 0.2593], ["Ga", 0.5, 0.5, 0.2593], ["In", 0.75, 0.75, 0.2593], ["P", 0.1144, 0.375, 0.2161], ["P", 0.3856, 0.125, 0.2161], ["P", 0.1144, 0.875, 0.2161], ["P", 0.3856, 0.625, 0.2161], ["P", 0.6144, 0.375, 0.2161], ["P", 0.8856, 0.125, 0.2161], ["P", 0.6144, 0.875, 0.2161], ["P", 0.8856, 0.625, 0.2161], ["Ga", 0.0, 0.25, 0.1728], ["In", 0.25, 0.0, 0.1728], ["Ga", 0.0, 0.75, 0.1728], ["In", 0.25, 0.5, 0.1728], ["Ga", 0.5, 0.25, 0.1728], ["In", 0.75, 0.0, 0.1728], ["Ga", 0.5, 0.75, 0.1728], ["In", 0.75, 0.5, 0.1728], ["P", 0.1144, 0.125, 0.1296], ["P", 0.3856, 0.375, 0.1296], ["P", 0.1144, 0.625, 0.1296], ["P", 0.3856, 0.875, 0.1296], ["P", 0.6144, 0.125, 0.1296], ["P", 0.8856, 0.375, 0.1296], ["P", 0.6144, 0.625, 0.1296], ["P", 0.8856, 0.875, 0.1296], ["Ga", 0.0012, 0.9997, 0.0862], ["In", 0.2521, 0.2456, 0.0884], ["Ga", 0.0046, 0.4993, 0.0864], ["In", 0.2561, 0.7489, 0.0843], ["Ga", 0.5039, 0.9904, 0.0856], ["In", 0.7534, 0.2462, 0.0872], ["Ga", 0.5036, 0.5023, 0.0863], ["In", 0.7518, 0.7499, 0.0861], ["P", 0.1241, 0.3744, 0.0457], ["P", 0.3739, 0.1097, 0.0446], ["P", 0.125, 0.8856, 0.0427], ["P", 0.3989, 0.629, 0.0396], ["P", 0.625, 0.3796, 0.0456], ["P", 0.8872, 0.1252, 0.0427], ["P", 0.6278, 0.8775, 0.0406], ["P", 0.8957, 0.6304, 0.0427], ["Ga", 0.9961, 0.2632, 0.0037], ["In", 0.2186, 0.0306, 0.9917], ["Ga", 0.0009, 0.7705, 0.0019], ["In", 0.2785, 0.4773, 0.0033], ["Ga", 0.4967, 0.2447, 0.0156], ["In", 0.7782, 0.9921, 0.9948], ["Ga", 0.5406, 0.7328, 0.9957], ["In", 0.7772, 0.4919, 0.0005], ["O", 0.6735, 0.1062, 0.5409], ["Mg", 0.1066, 0.1679, 0.6143], ["Si", 0.3328, 0.5755, 0.7127], ["O", 0.3381, 0.7978, 0.785], ["O", 0.388, 0.3418, 0.9804], ["O", 0.0704, 0.6524, 0.8102], ["Mg", 0.3666, 0.5729, 0.588], ["O", 0.7679, 0.1169, 0.6106], ["O", 0.8994, 0.8952, 0.4541], ["O", 0.5292, 0.4474, 0.8218], ["O", 0.7205, 0.9705, 0.9381], ["O", 0.4816, 0.0945, 0.6794], ["O", 0.5123, 0.5124, 0.6196], ["Si", 0.1932, 0.9693, 0.5675], ["Si", 0.0817, 0.1462, 0.7896], ["Si", 0.4135, 0.9147, 0.7755], ["Mg", 0.1883, 0.3244, 0.7127], ["Si", 0.7933, 0.5913, 0.7889], ["O", 0.2734, 0.9246, 0.5299], ["Si", 0.1522, 0.7211, 0.6032], ["Si", 0.0885, 0.7087, 0.6981], ["O", 0.4208, 0.2478, 0.7491], ["O", 0.2153, 0.2908, 0.5806], ["Si", 0.543, 0.6157, 0.6524], ["O", 0.3831, 0.9094, 0.4563], ["O", 0.1997, 0.46, 0.519], ["Mg", 0.5188, 0.2709, 0.696], ["Si", 0.6873, 0.4977, 0.7154], ["O", 0.8536, 0.7179, 0.7923], ["Si", 0.6615, 0.8573, 0.6309], ["O", 0.1294, 0.4297, 0.8326], ["O", 0.6622, 0.7226, 0.5376], ["O", 0.1114, 0.855, 0.5826], ["O", 0.578, 0.5929, 0.8897], ["Mg", 0.4667, 0.414, 0.7684], ["O", 0.2759, 0.7145, 0.9258], ["O", 0.3604, 0.2073, 0.8248], ["O", 0.4894, 0.5675, 0.5375], ["O", 0.9352, 0.7549, 0.8659], ["O", 0.9402, 0.4593, 0.5384], ["O", 0.0783, 0.2585, 0.8883], ["O", 0.7963, 0.8438, 0.6242], ["O", 0.1145, 0.5977, 0.8856], ["Si", 0.767, 0.9949, 0.71], ["O", 0.5498, 0.8069, 0.9474], ["Mg", 0.9277, 0.8365, 0.9197], ["O", 0.0631, 0.8375, 0.7202], ["Si", 0.2938, 0.8481, 0.9095], ["O", 0.2075, 0.2581, 0.6563], ["O", 0.658, 0.9214, 0.6804], ["O", 0.5979, 0.9616, 0.6037], ["O", 0.6313, 0.8758, 0.8748], ["O", 0.8507, 0.9156, 0.7373], ["Si", 0.9533, 0.5454, 0.5784], ["O", 0.8288, 0.6736, 0.486], ["Si", 0.8867, 0.1164, 0.6375], ["Si", 0.5109, 0.9331, 0.8599], ["Si", 0.0268, 0.3413, 0.8504], ["O", 0.3938, 0.5854, 0.7594], ["Si", 0.4725, 0.2987, 0.9416], ["O", 0.0074, 0.8746, 0.7978], ["O", 0.9239, 0.4846, 0.6196], ["O", 0.561, 0.403, 0.9304], ["O", 0.1317, 0.0574, 0.824], ["Si", 0.6677, 0.8468, 0.9223], ["O", 0.0232, 0.0614, 0.7547], ["O", 0.0929, 0.1653, 0.9661], ["O", 0.9035, 0.3744, 0.9796], ["O", 0.4305, 0.6322, 0.6823], ["Si", 0.3809, 0.1585, 0.8707], ["O", 0.2564, 0.2348, 0.5006], ["Mg", 0.3973, 0.1187, 0.6264], ["O", 0.4751, 0.9031, 0.7306], ["Si", 0.1536, 0.013, 0.8697], ["O", 0.2159, 0.6574, 0.7123], ["Si", 0.9697, 0.7516, 0.8189], ["Si", 0.9129, 0.3597, 0.5047], ["O", 0.6601, 0.5805, 0.6768], ["O", 0.4837, 0.0123, 0.5172], ["O", 0.1827, 0.8755, 0.8775], ["O", 0.0483, 0.7183, 0.9494], ["O", 0.92, 0.8883, 0.9775], ["Mg", 0.8327, 0.3734, 0.647], ["O", 0.7711, 0.7483, 0.9213], ["O", 0.9462, 0.2431, 0.6373], ["O", 0.5423, 0.1834, 0.6], ["O", 0.5888, 0.402, 0.7259], ["O", 0.5716, 0.6435, 0.4658], ["Si", 0.0357, 0.1208, 0.5073], ["O", 0.0407, 0.0321, 0.9002], ["O", 0.0923, 0.7327, 0.6491], ["O", 0.5436, 0.1946, 0.9645], ["Si", 0.0206, 0.1636, 0.9207], ["O", 0.1232, 0.5724, 0.4502], ["O", 0.9034, 0.062, 0.5095], ["O", 0.4927, 0.0709, 0.8724], ["O", 0.3996, 0.2664, 0.9015], ["O", 0.2586, 0.4854, 0.6222], ["Si", 0.6233, 0.5295, 0.9305], ["Si", 0.5461, 0.681, 0.5132], ["Si", 0.9902, 0.9204, 0.7516], ["O", 0.4143, 0.3103, 0.6328], ["O", 0.7033, 0.9377, 0.4907], ["O", 0.4582, 0.788, 0.521], ["O", 0.8657, 0.8501, 0.5366], ["O", 0.1781, 0.5216, 0.9563], ["O", 0.017, 0.2603, 0.5134], ["Si", 0.3799, 0.6679, 0.8001], ["O", 0.2893, 0.7172, 0.598], ["Si", 0.947, 0.4855, 0.7294], ["O", 0.6936, 0.5867, 0.7542], ["Si", 0.395, 0.9055, 0.5065], ["Mg", 0.938, 0.8789, 0.5961], ["O", 0.8414, 0.0828, 0.6833], ["O", 0.2951, 0.9351, 0.9478], ["Si", 0.6457, 0.0927, 0.5889], ["O", 0.8871, 0.1906, 0.9287], ["Si", 0.5191, 0.4243, 0.5309], ["O", 0.0413, 0.3877, 0.7242], ["Si", 0.2711, 0.3496, 0.6252], ["O", 0.9858, 0.0293, 0.6204], ["O", 0.4037, 0.8577, 0.8786], ["O", 0.5734, 0.7453, 0.6324], ["Si", 0.1553, 0.6371, 0.9306], ["Si", 0.5519, 0.3474, 0.6131], ["O", 0.9185, 0.4074, 0.4579], ["O", 0.5547, 0.4037, 0.4845], ["Mg", 0.8586, 0.3561, 0.9211], ["O", 0.6037, 0.3776, 0.5671], ["O", 0.2561, 0.0427, 0.6034], ["O", 0.5084, 0.6765, 0.821], ["O", 0.2642, 0.0899, 0.8855], ["O", 0.1024, 0.0675, 0.5474], ["O", 0.821, 0.4457, 0.7048], ["O", 0.8942, 0.4975, 0.7762], ["Si", 0.2582, 0.3356, 0.5346], ["O", 0.3177, 0.4362, 0.7111], ["O", 0.3345, 0.032, 0.7717], ["Si", 0.3351, 0.1737, 0.7778], ["O", 0.9863, 0.6165, 0.7123], ["O", 0.5106, 0.9322, 0.8103], ["O", 0.5966, 0.1146, 0.4588], ["O", 0.6113, 0.5905, 0.9755], ["O", 0.7649, 0.5025, 0.9285], ["O", 0.0758, 0.6236, 0.5782], ["O", 0.6561, 0.0591, 0.7332], ["O", 0.0045, 0.2463, 0.8122], ["O", 0.0902, 0.0847, 0.4632], ["O", 0.8557, 0.6489, 0.5695], ["Si", 0.1504, 0.5698, 0.8394], ["Mg", 0.8289, 0.6193, 0.8851], ["Si", 0.8466, 0.9381, 0.4973], ["O", 0.2947, 0.6633, 0.4858], ["Si", 0.5793, 0.5642, 0.8407], ["Si", 0.5491, 0.9995, 0.7061], ["O", 0.7865, 0.2942, 0.5035], ["O", 0.3303, 0.4486, 0.4539], ["O", 0.6482, 0.3321, 0.6487], ["O", 0.2862, 0.6052, 0.8298], ["Si", 0.803, 0.7149, 0.5314], ["O", 0.9181, 0.4143, 0.8687], ["Si", 0.6144, 0.0466, 0.5022], ["O", 0.3931, 0.3726, 0.5465], ["O", 0.7272, 0.575, 0.8334], ["O", 0.1964, 0.2106, 0.7661], ["Si", 0.2347, 0.537, 0.4783]]}, "structure_after_r2scan": {"lattice_angstrom": [[11.355, 0.0, 0.0], [0.0, 11.355, 0.0], [0.0, 0.0, 32.847]], "sites_fractional": [["Ga", 0.9864, 0.9997, 0.4251], ["In", 0.2535, 0.2695, 0.4368], ["Ga", 0.0006, 0.4933, 0.4242], ["In", 0.2632, 0.7588, 0.4319], ["Ga", 0.4915, 0.0058, 0.4241], ["In", 0.7077, 0.2865, 0.4507], ["Ga", 0.4895, 0.507, 0.4378], ["In", 0.7516, 0.7418, 0.4345], ["P", 0.1145, 0.3616, 0.3857], ["P", 0.376, 0.1382, 0.389], ["P", 0.1125, 0.8698, 0.39], ["P", 0.3887, 0.6316, 0.3868], ["P", 0.6054, 0.3809, 0.3915], ["P", 0.8673, 0.1427, 0.394], ["P", 0.6163, 0.8705, 0.3904], ["P", 0.8842, 0.627, 0.387], ["Ga", 0.9915, 0.2411, 0.3461], ["In", 0.2465, 0.9993, 0.3463], ["Ga", 0.9999, 0.7489, 0.3446], ["In", 0.2504, 0.5002, 0.3467], ["Ga", 0.5009, 0.2528, 0.3455], ["In", 0.7531, 0.005, 0.3481], ["Ga", 0.5014, 0.7512, 0.3448], ["In", 0.7475, 0.4972, 0.3462], ["P", 0.1144, 0.125, 0.3025], ["P", 0.3856, 0.375, 0.3025], ["P", 0.1144, 0.625, 0.3025], ["P", 0.3856, 0.875, 0.3025], ["P", 0.6144, 0.125, 0.3025], ["P", 0.8856, 0.375, 0.3025], ["P", 0.6144, 0.625, 0.3025], ["P", 0.8856, 0.875, 0.3025], ["Ga", 0.0, 0.0, 0.2593], ["In", 0.25, 0.25, 0.2593], ["Ga", 0.0, 0.5, 0.2593], ["In", 0.25, 0.75, 0.2593], ["Ga", 0.5, 0.0, 0.2593], ["In", 0.75, 0.25, 0.2593], ["Ga", 0.5, 0.5, 0.2593], ["In", 0.75, 0.75, 0.2593], ["P", 0.1144, 0.375, 0.2161], ["P", 0.3856, 0.125, 0.2161], ["P", 0.1144, 0.875, 0.2161], ["P", 0.3856, 0.625, 0.2161], ["P", 0.6144, 0.375, 0.2161], ["P", 0.8856, 0.125, 0.2161], ["P", 0.6144, 0.875, 0.2161], ["P", 0.8856, 0.625, 0.2161], ["Ga", 0.0, 0.25, 0.1728], ["In", 0.25, 0.0, 0.1728], ["Ga", 0.0, 0.75, 0.1728], ["In", 0.25, 0.5, 0.1728], ["Ga", 0.5, 0.25, 0.1728], ["In", 0.75, 0.0, 0.1728], ["Ga", 0.5, 0.75, 0.1728], ["In", 0.75, 0.5, 0.1728], ["P", 0.1144, 0.125, 0.1296], ["P", 0.3856, 0.375, 0.1296], ["P", 0.1144, 0.625, 0.1296], ["P", 0.3856, 0.875, 0.1296], ["P", 0.6144, 0.125, 0.1296], ["P", 0.8856, 0.375, 0.1296], ["P", 0.6144, 0.625, 0.1296], ["P", 0.8856, 0.875, 0.1296], ["Ga", 0.9995, 0.0007, 0.0862], ["In", 0.2515, 0.2458, 0.0877], ["Ga", 0.0028, 0.5001, 0.0861], ["In", 0.2536, 0.7503, 0.0845], ["Ga", 0.5031, 0.991, 0.0855], ["In", 0.7512, 0.2487, 0.0871], ["Ga", 0.5008, 0.504, 0.0862], ["In", 0.7509, 0.7509, 0.0857], ["P", 0.119, 0.373, 0.045], ["P", 0.3732, 0.1086, 0.0433], ["P", 0.1216, 0.886, 0.0422], ["P", 0.3932, 0.6291, 0.0394], ["P", 0.622, 0.3819, 0.0448], ["P", 0.8861, 0.1274, 0.0426], ["P", 0.6262, 0.8797, 0.0403], ["P", 0.894, 0.6309, 0.0415], ["Ga", 0.9915, 0.264, 0.0018], ["In", 0.2151, 0.0294, 0.9909], ["Ga", 0.9957, 0.774, 0.0006], ["In", 0.27, 0.4786, 0.0028], ["Ga", 0.4941, 0.2474, 0.0148], ["In", 0.7761, 0.9984, 0.9939], ["Ga", 0.5328, 0.7366, 0.9967], ["In", 0.7725, 0.4936, 0.9993], ["O", 0.6604, 0.1127, 0.5395], ["Mg", 0.1029, 0.161, 0.6128], ["Si", 0.3209, 0.5621, 0.7108], ["O", 0.3313, 0.788, 0.7801], ["O", 0.3761, 0.3383, 0.9811], ["O", 0.0494, 0.6464, 0.8095], ["Mg", 0.3571, 0.5778, 0.5859], ["O", 0.7697, 0.1091, 0.6068], ["O", 0.8815, 0.894, 0.4541], ["O", 0.5202, 0.4366, 0.8262], ["O", 0.7023, 0.9804, 0.9392], ["O", 0.4637, 0.1042, 0.6793], ["O", 0.5026, 0.5212, 0.6175], ["Si", 0.1858, 0.9641, 0.5665], ["Si", 0.0667, 0.1355, 0.7878], ["Si", 0.4045, 0.9093, 0.7745], ["Mg", 0.1697, 0.3174, 0.7091], ["Si", 0.7768, 0.5812, 0.7869], ["O", 0.2624, 0.9169, 0.5283], ["Si", 0.1447, 0.7214, 0.6028], ["Si", 0.0756, 0.6989, 0.6969], ["O", 0.4041, 0.2457, 0.7517], ["O", 0.2177, 0.2826, 0.578], ["Si", 0.5294, 0.6207, 0.6517], ["O", 0.3796, 0.9066, 0.4561], ["O", 0.2092, 0.4578, 0.5197], ["Mg", 0.4505, 0.2927, 0.6946], ["Si", 0.6695, 0.4892, 0.7117], ["O", 0.8342, 0.7096, 0.7893], ["Si", 0.645, 0.8635, 0.63], ["O", 0.11, 0.4241, 0.8313], ["O", 0.6524, 0.7044, 0.5387], ["O", 0.101, 0.8532, 0.5822], ["O", 0.5772, 0.6017, 0.8892], ["Mg", 0.4714, 0.4009, 0.7722], ["O", 0.2669, 0.7073, 0.923], ["O", 0.3352, 0.212, 0.826], ["O", 0.4711, 0.5596, 0.5338], ["O", 0.9115, 0.7519, 0.864], ["O", 0.9442, 0.4576, 0.5375], ["O", 0.0668, 0.2486, 0.8859], ["O", 0.7787, 0.8455, 0.6223], ["O", 0.0996, 0.5929, 0.8846], ["Si", 0.7533, 0.9988, 0.7084], ["O", 0.5359, 0.8116, 0.9482], ["Mg", 0.9219, 0.8356, 0.9186], ["O", 0.0525, 0.8269, 0.7199], ["Si", 0.282, 0.8422, 0.9078], ["O", 0.2049, 0.2552, 0.6535], ["O", 0.6425, 0.9319, 0.6784], ["O", 0.5831, 0.9702, 0.6028], ["O", 0.6192, 0.8782, 0.8758], ["O", 0.8372, 0.911, 0.7325], ["Si", 0.9544, 0.5438, 0.5773], ["O", 0.8194, 0.6677, 0.486], ["Si", 0.882, 0.1143, 0.637], ["Si", 0.4992, 0.9296, 0.8582], ["Si", 0.0108, 0.3301, 0.8483], ["O", 0.3757, 0.5658, 0.7585], ["Si", 0.4589, 0.3017, 0.9413], ["O", 0.985, 0.8679, 0.7959], ["O", 0.9307, 0.4832, 0.6191], ["O", 0.5303, 0.4167, 0.928], ["O", 0.1148, 0.0481, 0.8229], ["Si", 0.6537, 0.855, 0.9239], ["O", 0.0096, 0.0518, 0.7525], ["O", 0.0877, 0.1631, 0.9643], ["O", 0.8965, 0.3739, 0.9779], ["O", 0.4162, 0.6284, 0.6822], ["Si", 0.3642, 0.1553, 0.8702], ["O", 0.2433, 0.23, 0.4972], ["Mg", 0.3992, 0.1102, 0.6227], ["O", 0.4618, 0.9123, 0.729], ["Si", 0.1395, 0.0061, 0.8688], ["O", 0.1992, 0.6371, 0.7109], ["Si", 0.9479, 0.745, 0.8171], ["Si", 0.9096, 0.3575, 0.5049], ["O", 0.6452, 0.5862, 0.677], ["O", 0.4705, 0.0123, 0.5182], ["O", 0.1693, 0.8686, 0.8761], ["O", 0.0412, 0.7197, 0.948], ["O", 0.9153, 0.8922, 0.976], ["Mg", 0.8321, 0.3739, 0.6443], ["O", 0.7589, 0.7577, 0.9239], ["O", 0.9438, 0.2397, 0.6355], ["O", 0.5452, 0.192, 0.6012], ["O", 0.5665, 0.3963, 0.7213], ["O", 0.5625, 0.643, 0.4648], ["Si", 0.0248, 0.1141, 0.5077], ["O", 0.0278, 0.025, 0.8999], ["O", 0.0818, 0.7276, 0.6483], ["O", 0.5443, 0.2069, 0.9629], ["Si", 0.0117, 0.158, 0.9201], ["O", 0.1196, 0.5651, 0.4519], ["O", 0.8915, 0.0571, 0.5113], ["O", 0.4767, 0.0688, 0.8677], ["O", 0.385, 0.2581, 0.9027], ["O", 0.2503, 0.4819, 0.6172], ["Si", 0.6086, 0.5327, 0.9311], ["Si", 0.5357, 0.6749, 0.5121], ["Si", 0.9744, 0.9115, 0.7493], ["O", 0.4122, 0.3163, 0.6312], ["O", 0.6882, 0.9354, 0.4924], ["O", 0.455, 0.7872, 0.5215], ["O", 0.8507, 0.8447, 0.5365], ["O", 0.1665, 0.5201, 0.956], ["O", 0.009, 0.2541, 0.5128], ["Si", 0.3638, 0.6574, 0.7973], ["O", 0.2825, 0.7216, 0.5991], ["Si", 0.9303, 0.4806, 0.7274], ["O", 0.6739, 0.5679, 0.7539], ["Si", 0.3872, 0.902, 0.5062], ["Mg", 0.9251, 0.8766, 0.596], ["O", 0.8269, 0.0891, 0.6822], ["O", 0.2807, 0.9272, 0.9465], ["Si", 0.6424, 0.0975, 0.5877], ["O", 0.879, 0.1849, 0.9302], ["Si", 0.5152, 0.4193, 0.5282], ["O", 0.0257, 0.3838, 0.7214], ["Si", 0.2677, 0.3471, 0.6219], ["O", 0.9808, 0.0222, 0.623], ["O", 0.3908, 0.8546, 0.8765], ["O", 0.5549, 0.7537, 0.6335], ["Si", 0.1443, 0.6336, 0.9291], ["Si", 0.5535, 0.3524, 0.6116], ["O", 0.9108, 0.4036, 0.4577], ["O", 0.5599, 0.4037, 0.4821], ["Mg", 0.844, 0.3497, 0.9203], ["O", 0.6003, 0.3856, 0.5654], ["O", 0.2535, 0.0364, 0.6016], ["O", 0.4915, 0.6637, 0.8192], ["O", 0.25, 0.0823, 0.8847], ["O", 0.0937, 0.0644, 0.5482], ["O", 0.8056, 0.4421, 0.7026], ["O", 0.8798, 0.4898, 0.7744], ["Si", 0.2593, 0.3268, 0.5319], ["O", 0.3102, 0.4217, 0.7042], ["O", 0.3243, 0.027, 0.7766], ["Si", 0.3176, 0.1696, 0.7794], ["O", 0.969, 0.6117, 0.7107], ["O", 0.5046, 0.9178, 0.8088], ["O", 0.5855, 0.1135, 0.459], ["O", 0.6014, 0.5937, 0.9758], ["O", 0.7493, 0.499, 0.9284], ["O", 0.0748, 0.6241, 0.5759], ["O", 0.6453, 0.0622, 0.7332], ["O", 0.9899, 0.2367, 0.8096], ["O", 0.0782, 0.0702, 0.4648], ["O", 0.8533, 0.6446, 0.5692], ["Si", 0.1315, 0.564, 0.8381], ["Mg", 0.7946, 0.6317, 0.8851], ["Si", 0.8318, 0.9356, 0.4982], ["O", 0.2921, 0.6635, 0.4849], ["Si", 0.5672, 0.5593, 0.8412], ["Si", 0.5354, 0.0114, 0.7056], ["O", 0.7807, 0.2976, 0.5066], ["O", 0.3313, 0.4486, 0.453], ["O", 0.6572, 0.3505, 0.6439], ["O", 0.2664, 0.6013, 0.8272], ["Si", 0.7932, 0.7071, 0.5315], ["O", 0.8981, 0.3944, 0.8663], ["Si", 0.6005, 0.0463, 0.5023], ["O", 0.3988, 0.3461, 0.5405], ["O", 0.7134, 0.5692, 0.832], ["O", 0.1808, 0.1997, 0.7641], ["Si", 0.2352, 0.5352, 0.4783]]}, "definitions": "The barrier for holes is the channel's valence edge less the insulator's, and that for electrons is the insulator's conduction edge less the channel's. By our own rule, the glass's valence edge passes over one filled level for every 20 anions, which in oxides usually puts it 0.2 to 0.7 eV under the highest, and with nitrogen can put it further. Its conduction edge passes over up to as many empty levels that are spread over fewer than ten atoms.", "run_times": ["r²SCAN and HSE06 on the channel's crystal in our DFT code (8 atoms): 85 s on 16 vCPUs (Intel Xeon).", "melt, quench and vibrations of the glass with PET-MAD, 6 runs (112 atoms): 4,597 to 8,632 s each on 4 vCPUs (AMD EPYC).", "r²SCAN relaxation of the glass in our DFT code, 6 runs (112 atoms): 106 to 1,488 s each on 16 vCPUs (AMD EPYC, Intel Xeon).", "levels of the glass in our DFT code, once with HSE06 and twice with dielectric-dependent PBE0, 6 runs (112 atoms): 199 to 477 s each on 16 vCPUs (AMD EPYC, Intel Xeon).", "melt and quench of the insulator on the channel with PET-MAD, 10 runs (254 atoms): 724 to 1,937 s each on 16 vCPUs (AMD EPYC, Intel Xeon).", "r²SCAN relaxation of the stack in our DFT code, 10 runs (254 atoms): 180 to 504 s each on 16 vCPUs (AMD EPYC)."]}